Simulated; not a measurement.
{"formula": "Al2SiO5", "space_group": "Pnnm", "property": "Seebeck coefficient against doping and temperature", "of": {"carriers": "electrons"}, "method": {"name": "Boltzmann equation at a constant relaxation time, on r²SCAN's bands with spin–orbit coupling", "program": "The DFT code and BoltzTraP2 26.3.1"}, "notes": ["BoltzTraP2 interpolated the bands from 83 k-points that symmetry leaves distinct, and misses further points near the edges by about 4 meV.", "Each mass is that of one parabolic band with as many electrons and the same conductivity or Seebeck coefficient.", "The values without an axis are for grains of all orientations side by side.", "While one sign of carrier conducts, the coefficient depends on how the relaxation time changes with energy, and not on its length. The second set of values has scattering in proportion to the density of states, which in doped crystals missed measurements by more, nearly always falling short, and sometimes had the wrong sign.", "The highest power factor is sought among the dopings of 10¹⁷ to 10²¹ per cm³ that give the coefficient the carriers' own sign, and leave the Fermi level within 0.5 eV of the gap.", "Doping only moves the Fermi level in the static crystal's bands, which is crude at 10²¹ per cm³. Phonon drag and polarons are left out, and whether the crystal can be so doped or so heated isn't calculated.", "The remaining notes are on the crystal's structure and ground state.", "The gap in r²SCAN is typically 20 to 30% too narrow, by our tests."], "caution": "Some of these results are doubtful; see the notes after them.", "values": {"net_doping_per_cm3": [1e+18, 1e+19, 1e+20, 1e+21], "seebeck_coefficient_microvolt_per_K": {"300 K": [-395, -205, -64, null], "600 K": [-485, -290, -118, null], "900 K": [-539, -342, -160, null]}, "seebeck_coefficient_with_scattering_by_density_of_states_microvolt_per_K": {"300 K": [-346, -163, -42, null], "600 K": [-437, -244, -83, null], "900 K": [-489, -294, -118, null]}, "seebeck_coefficient_by_axis_microvolt_per_K": {"a": {"300 K": [-395, -205, -64, null], "600 K": [-485, -290, -118, null], "900 K": [-539, -342, -160, null]}, "b": {"300 K": [-395, -205, -64, null], "600 K": [-485, -290, -118, null], "900 K": [-539, -342, -160, null]}, "c": {"300 K": [-396, -206, -65, null], "600 K": [-486, -290, -118, null], "900 K": [-539, -342, -160, null]}}, "conductivity_over_relaxation_time_1e18_per_ohm_m_s": {"300 K": [0.059, 0.59, 5.7, null], "600 K": [0.058, 0.58, 5.6, null], "900 K": [0.057, 0.57, 5.5, null]}, "conductivity_over_relaxation_time_by_axis_1e18_per_ohm_m_s": {"a": {"300 K": [0.061, 0.61, 5.9, null], "600 K": [0.06, 0.59, 5.8, null], "900 K": [0.058, 0.58, 5.7, null]}, "b": {"300 K": [0.057, 0.57, 5.5, null], "600 K": [0.056, 0.56, 5.4, null], "900 K": [0.055, 0.54, 5.3, null]}, "c": {"300 K": [0.06, 0.6, 5.8, null], "600 K": [0.059, 0.58, 5.7, null], "900 K": [0.057, 0.57, 5.6, null]}}, "fermi_level_above_the_conduction_band_bottom_eV": {"300 K": [-0.05, 0.02, 0.16, null], "600 K": [-0.16, -0.04, 0.15, null], "900 K": [-0.29, -0.11, 0.12, null]}, "conductivity_mass_in_electron_masses": {"300 K": [0.47, 0.48, 0.49, null], "600 K": [0.49, 0.49, 0.5, null], "900 K": [0.5, 0.5, 0.51, null]}, "seebeck_mass_in_electron_masses": {"300 K": [0.47, 0.47, 0.47, null], "600 K": [0.47, 0.47, 0.48, null], "900 K": [0.47, 0.47, 0.48, null]}, "highest_power_factor_over_relaxation_time_1e10_W_per_m_K2_s": {"300 K": 2.8, "600 K": 7.9, "900 K": 14}, "doping_at_that_power_factor_per_cm3": {"300 K": 3e+19, "600 K": 8e+19, "900 K": 2e+20}, "seebeck_coefficient_at_that_power_factor_microvolt_per_K": {"300 K": -129, "600 K": -132, "900 K": -132}, "gap_of_these_bands_eV": 5.67}, "structure": {"cell": {"a": 7.791, "b": 7.897, "c": 5.558}, "sites": [["Al", "4e", 0, 0, 0.2418], ["Al", "4g", 0.1297, 0.3612, 0], ["Si", "4g", 0.2462, 0.7484, 0], ["O", "4g", 0.0773, 0.1371, 0], ["O", "4g", 0.1029, 0.5999, 0], ["O", "4g", 0.4247, 0.6376, 0], ["O", "8h", 0.2298, 0.8666, 0.2396]], "relaxed_in": "r²SCAN", "starting_structure": "a measured one from the Crystallography Open Database"}, "ground_state": {"method": "r²SCAN", "program": "dft", "energy_above_hull_meV_per_atom": 0, "magnetic_order": "none"}, "notes_on_the_results": {"notes": ["The bands have a gap of 5.67 eV, against a gap of 5.67 eV without spin–orbit coupling.", "Within 0.3 eV of their bottom, the conduction bands have minima at Γ (one valley).", "A null Seebeck coefficient at one doping is where the Fermi level would lie over 0.5 eV beyond the gap, which wasn't calculated."], "on_the_method": {"known_error": "In our only tests with gaps over 1 eV in r²SCAN, on three oxides and TiCoSb, whose gaps reach 2.2 eV, it fell short of all 14 measured coefficients, typically by a third."}}, "run_times": {"this_property": ["r²SCAN+SOC single point with band energies, 3 runs (32 atoms, 24 k-points): from 26 s (bands at 25 k-points) to 66 s (bands at 52 k-points) on 16 vCPUs (AMD EPYC), summing to 2.1 min.", "BoltzTraP2, band interpolation and Boltzmann transport (32 atoms, 12 bands, 83 irreducible k-points): 3 s on 4 vCPUs (AMD EPYC).", "BoltzTraP2, band interpolation and search for valleys (32 atoms, 12 bands, 83 irreducible k-points): 2 s on 4 vCPUs (AMD EPYC).", "Together these used 34 vCPU-minutes."]}}